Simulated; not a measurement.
{"material": "amorphous Si₄₆N₃₁C₂₃ at 2.801 g/cm³", "family": "covalent amorphous films", "design": {"base": "Si", "second": "C", "second_percent": 23, "third": "N", "third_percent": 31, "fourth": null, "fourth_percent": 0, "packing": 99}, "nominal_atomic_percent": {"C": 23.0, "N": 31.0, "Si": 46.0}, "method": "One cell of this glass, which learned potentials quenched from the melt and DFT then relaxed. One cell's values scatter about the glass's. Springs hindered gas molecules from forming while it was hot, and where there is Si they also hinder any O from bonding to C or H. The density is an input. So fast a quench leaves far more dangling bonds than a real film has, and the composition may really crystallise or unmix. VASP then calculated the cells in r²SCAN+rVV10 at one k-point, without spin. A cell counts as relaxed if no force is over 0.15 eV/Å. A learned potential proposes how the ions follow a strain or a field, and directions in which it slides are pinned. That can leave one cell's modulus a fifth too high. The moduli are Voigt's averages, an upper bound. Neighbours are counted within 0.4 Å of the sum of their covalent radii but not across four-membered rings, and their means are over the atoms other than hydrogen. The mean bond length averages each kind of bond's median, and leaves out bonds to hydrogen. The formation energy is from the elements' crystals and molecules, whose runs had their own cutoff and k-meshes, with no correction. The electrons' responses are plain r²SCAN's. The spectrum is of independent electrons on a finer mesh, with the empty bands raised by HSE06's shift. The index is at 633 nm, from ε∞ in a finite field, with that spectrum's dispersion. A defect's absorption can pull a cell's index below √ε∞.", "check_against_measurements": {"summary": "Against measurements on deposited films, at their measured densities, this method's mean error, and its root-mean-square error in a change, were: Young's modulus 15% high and 31% (9 cases, and 4 with no value); index 31% high and 76% (10 cases, and 7 with no value); dielectric constant κ 4% low and 23% (13 cases, and 1 with no value). Over amorphous materials of all sorts, they were 1% high and 2% for 50 bond lengths, and 1% high and 13% for 53 coordination numbers. The index did no better than predicting no change. No formation energy or thermal conductivity was compared.", "properties": {"Young's modulus": {"bar": "missed, with an error in a change of 31%, against a bar of 22% and 143% for predicting no change", "least_change_taken_as_resolved": "37%"}, "dielectric constant κ": {"bar": "missed, with an error in a change of 23%, against a bar of 15% and 40% for predicting no change", "least_change_taken_as_resolved": "27%"}, "mean bond length": {"bar": "missed, with an error in a change of 2.7% among films, against a bar of 2% and 22% for predicting no change", "least_change_taken_as_resolved": "4%"}, "mean coordination number": {"bar": "missed, with an error in a change of 13% (15% among films), against a bar of 10% and 69% for predicting no change", "least_change_taken_as_resolved": "17%"}}, "failed": {"refractive index": "an error in a change of 76%, against a bar of 3.5% and 18% for predicting no change"}}, "atoms_in_the_cell": {"C": 23, "N": 32, "Si": 47}, "density_g_per_cm3": 2.801, "youngs_modulus_gpa": 259.079, "mean_coordination": 3.686, "mean_bond_length_angstrom": 1.855, "formation_energy_ev_per_atom": -0.454, "pressure_gpa": -9.232, "static_dielectric_constant": 10.165, "refractive_index": 2.476, "bulk_modulus_gpa": 134.746, "shear_modulus_gpa": 109.821, "electronic_dielectric_constant": 5.549, "hse06_gap_between_levels_at_gamma_ev": 2.443, "failures": [], "structure_from_the_learned_potential": {"cubic_cell_side_angstrom": 10.662, "positions_angstrom": {"C": [[7.185, 1.76, 8.036], [4.209, 8.557, 5.252], [0.012, 5.892, 2.622], [7.663, 3.519, 2.573], [2.475, 10.354, 10.162], [3.445, 9.719, 0.74], [6.246, 2.607, 5.292], [2.059, 10.285, 7.122], [2.567, 4.675, 1.517], [9.497, 3.704, 4.816], [1.369, 3.132, 3.658], [1.008, 5.608, 7.244], [3.846, 1.956, 8.406], [1.513, 7.972, 0.856], [1.405, 2.873, 9.567], [5.626, 5.619, 4.393], [5.184, 0.35, 3.068], [7.978, 0.618, 4.643], [3.092, 7.75, 8.595], [9.052, 6.94, 8.285], [7.837, 9.752, 9.385], [7.399, 7.426, 6.059], [2.234, 9.681, 3.66]], "N": [[1.206, 2.403, 6.616], [7.562, 4.204, 9.987], [3.697, 1.084, 5.235], [6.071, 7.446, 8.465], [6.927, 4.779, 7.237], [4.235, 6.94, 0.055], [10.116, 6.824, 5.367], [6.528, 10.009, 6.673], [5.829, 0.709, 0.049], [3.585, 1.853, 0.76], [6.624, 8.62, 3.952], [0.104, 0.814, 4.372], [9.61, 3.843, 8.181], [10.079, 1.017, 8.201], [9.449, 8.019, 0.675], [4.521, 3.189, 3.113], [4.877, 10.078, 8.621], [0.17, 10.435, 1.525], [3.952, 4.369, 6.663], [0.238, 5.599, 10.271], [1.885, 2.137, 2.83], [4.916, 4.905, 9.205], [8.382, 1.507, 10.622], [9.667, 8.914, 3.555], [2.622, 5.782, 4.511], [2.367, 4.067, 9.193], [7.83, 10.11, 1.838], [10.658, 9.253, 9.242], [5.513, 5.132, 1.399], [8.297, 6.311, 3.402], [3.741, 7.252, 2.606], [9.856, 9.451, 6.397]], "Si": [[4.03, 6.803, 4.248], [1.611, 4.989, 3.19], [7.027, 6.908, 4.326], [6.327, 9.232, 8.309], [6.086, 8.742, 5.621], [4.896, 1.908, 4.206], [2.708, 1.576, 9.949], [0.892, 9.61, 0.09], [1.113, 0.431, 2.993], [2.323, 4.789, 5.932], [0.326, 2.483, 4.983], [10.313, 5.484, 8.588], [9.783, 7.17, 3.722], [6.961, 1.018, 6.264], [4.017, 5.995, 1.413], [4.569, 0.448, 1.204], [5.412, 1.069, 8.961], [7.268, 6.475, 7.598], [1.836, 7.236, 7.32], [3.012, 8.066, 10.477], [3.905, 10.217, 4.246], [2.742, 1.342, 6.72], [1.508, 4.44, 10.609], [9.431, 9.389, 1.882], [3.834, 3.836, 8.358], [3.208, 9.643, 8.503], [7.804, 3.654, 8.313], [5.673, 4.356, 5.967], [9.206, 7.79, 6.505], [3.204, 2.957, 1.98], [7.922, 2.562, 4.286], [10.587, 5.179, 5.686], [7.395, 0.085, 0.307], [6.895, 10.197, 3.324], [7.572, 2.92, 0.597], [8.523, 0.873, 8.966], [4.654, 6.665, 9.102], [9.586, 10.261, 4.809], [2.353, 8.926, 5.713], [0.206, 2.566, 8.125], [9.072, 4.755, 3.162], [5.856, 4.357, 2.892], [0.188, 10.156, 7.719], [5.854, 4.265, 10.549], [0.098, 6.79, 0.917], [2.678, 8.618, 2.18], [9.163, 8.404, 9.595]]}}, "structure_relaxed_by_dft": {"cubic_cell_side_angstrom": 10.662, "positions_angstrom": {"C": [[7.153, 1.783, 8.023], [4.236, 8.52, 5.255], [0.018, 5.885, 2.645], [7.601, 3.494, 2.481], [2.471, 10.359, 10.192], [3.41, 9.744, 0.747], [6.274, 2.58, 5.239], [2.048, 10.277, 7.141], [2.556, 4.657, 1.459], [9.41, 3.467, 4.597], [1.615, 3.222, 3.942], [0.849, 5.965, 7.607], [3.819, 1.974, 8.415], [1.505, 7.964, 0.851], [1.369, 2.863, 9.561], [5.659, 5.6, 4.351], [5.173, 0.332, 3.078], [7.957, 0.549, 4.615], [3.151, 7.852, 8.626], [8.948, 6.964, 8.35], [7.825, 9.784, 9.403], [7.429, 7.401, 6.05], [2.232, 9.653, 3.71]], "N": [[1.203, 2.4, 6.627], [7.525, 4.27, 9.931], [3.727, 1.055, 5.265], [6.032, 7.487, 8.422], [6.895, 4.786, 7.206], [4.245, 6.954, 0.039], [10.203, 6.805, 5.41], [6.532, 10.0, 6.678], [5.823, 0.719, 0.09], [3.564, 1.851, 0.781], [6.637, 8.583, 3.955], [0.114, 0.794, 4.42], [9.59, 3.875, 8.183], [10.044, 1.034, 8.169], [9.445, 8.041, 0.7], [4.522, 3.189, 3.111], [4.896, 10.144, 8.649], [0.179, 10.435, 1.573], [3.946, 4.245, 6.508], [0.129, 5.542, 10.393], [1.957, 2.127, 2.946], [4.827, 4.925, 9.126], [8.352, 1.538, 10.616], [9.683, 8.865, 3.581], [2.721, 5.701, 4.335], [2.279, 4.085, 9.112], [7.836, 10.104, 1.845], [10.65, 9.262, 9.255], [5.465, 5.12, 1.353], [8.329, 6.271, 3.428], [3.766, 7.292, 2.561], [9.863, 9.423, 6.422]], "Si": [[4.08, 6.795, 4.184], [1.622, 5.023, 3.062], [7.05, 6.873, 4.323], [6.324, 9.263, 8.327], [6.114, 8.709, 5.635], [4.9, 1.894, 4.198], [2.693, 1.59, 9.967], [0.87, 9.624, 0.113], [1.136, 0.468, 3.051], [2.539, 4.289, 5.361], [0.261, 2.502, 4.98], [10.166, 5.529, 8.737], [9.806, 7.115, 3.763], [6.949, 1.013, 6.237], [4.001, 6.005, 1.383], [4.556, 0.447, 1.223], [5.416, 1.139, 8.982], [7.237, 6.487, 7.604], [1.882, 7.324, 7.449], [3.03, 8.098, 10.483], [3.918, 10.197, 4.266], [2.726, 1.328, 6.731], [1.484, 4.455, 10.571], [9.438, 9.381, 1.921], [3.751, 3.845, 8.258], [3.233, 9.717, 8.521], [7.783, 3.677, 8.284], [5.715, 4.326, 5.9], [9.228, 7.754, 6.551], [3.182, 2.942, 2.012], [7.911, 2.461, 4.16], [0.433, 5.432, 5.949], [7.392, 0.101, 0.325], [6.889, 10.166, 3.328], [7.53, 2.965, 0.552], [8.495, 0.897, 8.954], [4.635, 6.701, 9.079], [9.59, 10.227, 4.818], [2.382, 8.898, 5.745], [0.181, 2.59, 8.117], [9.054, 4.672, 3.201], [5.855, 4.336, 2.833], [0.169, 10.17, 7.733], [5.812, 4.288, 10.474], [0.072, 6.79, 0.961], [2.659, 8.631, 2.186], [9.133, 8.43, 9.62]]}}, "run_times": ["melt and quenches on learned NEPs in LAMMPS, and an anneal on PET-MAD-S 1.6, 6 runs (98 to 102 atoms): 4,656 to 4,943 s each on 4 vCPUs (AMD EPYC).", "r²SCAN+rVV10 relaxation in VASP, 6 runs (98 to 102 atoms): 278 to 1,289 s each on 16 vCPUs (AMD EPYC, Intel Xeon).", "r²SCAN response to a field in VASP, 4 runs (98 to 102 atoms): 565 to 1,385 s each on 16 vCPUs (AMD EPYC, Intel Xeon).", "r²SCAN+rVV10 force constants in VASP, 4 runs (98 to 102 atoms): 331 to 681 s each on 16 vCPUs (Intel Xeon).", "r²SCAN+rVV10 elastic constants in VASP, 6 runs (98 to 102 atoms): 484 to 839 s each on 16 vCPUs (AMD EPYC, Intel Xeon).", "HSE06 levels in VASP, 4 runs (98 to 102 atoms): 96 to 146 s each on 16 vCPUs (AMD EPYC, Intel Xeon).", "r²SCAN optical spectrum in VASP, 4 runs (98 to 102 atoms): 426 to 528 s each on 16 vCPUs (AMD EPYC)."]}